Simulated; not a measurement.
{"series": "one dangling bond's passivants (at H114, a dangling bond on Si, backed by three Si) in a stack of HfSiO₄ on Si(001), by the passivant", "what_changes": "the passivant", "about": "These values are gathered from the members' own records, and the series may have further members that aren't given here. A pair of members is compared in the methods that have both. The methods disagree on it if two put it in opposite orders, each by more than any stated margin, and it's otherwise too close to tell if one is within that margin. Signs are counted likewise. A percentage is null where the mean size is within the margin. Agreement between methods doesn't show that they're right.", "quantities": [{"quantity": "the binding energy against the free atoms or radicals, in eV, with the Fermi level at mid-gap in Si", "methods_and_checks": ["Plane-wave PAW DFT, with waves that fade out about a cutoff of 510 eV and end at 561, the one k-point (¼, ¼, ¼) and 0.01 eV of Gaussian smearing. The meta-GGA r²SCAN and the screened hybrid HSE06 each relaxed all the atoms, at a fixed lattice. The learned potential PET-MAD proposed the forms. Each defect is in its lowest held charge, and a group such as OH is whole unless a note says otherwise. A layer's band edges are calculated apart, in the same functional on a k-mesh, and lined up by the potential at its inner atoms. They are the bulk material's, and lack a thin layer's confinement, though a monolayer's are those of the lone sheet. A crystal's have r²SCAN's shift from spin–orbit coupling, which nothing else has, and a glass's lie in the tails of its bands. Against 10 measured activation energies of H₂'s reaction with dangling bonds and of the H's loss, with zero-point terms, HSE06 was 0.35 eV off on average (16% of their size). That missed our marks, but beat predicting no change between like cases. The others' mean misses were: HISS 0.36 eV (17%), r²SCAN 0.39 eV (18%). At the Si and Ge of a channel, its barriers counted from H₂ in the gas were on average 0.33 eV too low (21%), and its energies to free an H atom 0.48 eV too high (18%). Some of the measured barriers count from H₂ dissolved in the oxide, which could move that first error by 0.1 eV (6%) either way. Those are all in Si, SiGe, SiC or SiO₂, and no other material's, passivant's or step's energy was checked. r²SCAN's anharmonic X–H stretches were on average 2.6% from 12 measured ones, some of them on free surfaces. That failed our check, as it did no better between like cases than predicting no change. Against 10 measured levels of dangling bonds at Si and SiC under SiO₂, HSE06 was 0.58 eV off on average (28% of the gap). That failed our check, as it did no better between like cases than predicting no change. On Si its +1/0 levels were on average 0.31 eV too low (28%), and its 0/−1 levels 0.13 eV too high (12%). On SiC those of a C adatom over a second-layer C, which may not be the measured centre, were 2.01 eV too high (62%). Against 46 measured levels of main-group defects in bulk crystals, placed in the middle of such stacks' channels, HSE06 gave a value for 43, and was 0.13 eV off on average (7% of the gap). That missed our marks, but beat predicting no change between like cases. Against 24 measured levels of transition metals placed likewise, HSE06 was 0.18 eV off on average (13% of the gap). That passed our check. Against 9 measured levels in insulators, which are less surely assigned, HSE06 gave a value for 7, and was 0.54 eV off on average (8% of the insulator's calculated gap), mostly too low. That missed our marks, but beat predicting no change between like cases. Against 36 measured valence offsets at insulators, HSE06 was 0.73 eV off on average (36% of their size), mostly too low. That missed our marks, but beat predicting no change between like cases. HSE06's isotropic hyperfine couplings were a median of 22% from 9 measured ones. That missed our marks, but beat predicting no change between like cases."], "members": [{"member": "Cl", "note": "The stack was built round an H atom at this site, so a larger passivant may have less room than one that was there as the insulator grew.", "HSE06": 3.36, "HISS": 3.41, "r²SCAN": 3.51}, {"member": "F", "note": "The stack was built round an H atom at this site, so a larger passivant may have less room than one that was there as the insulator grew.", "HSE06": 5.47, "HISS": 5.59, "r²SCAN": 5.6}, {"member": "H", "HSE06": 3.42, "HISS": 3.48, "r²SCAN": 3.43}, {"member": "OH", "note": "The stack was built round an H atom at this site, so a larger passivant may have less room than one that was there as the insulator grew.", "HSE06": 4.49, "HISS": 4.58, "r²SCAN": 4.58}], "agreement": {"margin": 0.05, "all methods": {"on_each_member's_sign": {"agree": 4, "disagree": 0}, "on_each_pair's_order": {"agree": 5, "disagree": 1}}, "HISS against HSE06": {"on_each_member's_sign": {"agree": 4, "disagree": 0}, "on_each_pair's_order": {"agree": 6, "disagree": 0}, "mean_difference": 0.08, "mean_absolute_difference_as_percent_of_the_mean_size": 1.9, "mean_absolute_difference_in_changes_between_members_as_percent_of_their_mean_size": 3.2}, "r²SCAN against HSE06": {"on_each_member's_sign": {"agree": 4, "disagree": 0}, "on_each_pair's_order": {"agree": 5, "disagree": 1}, "mean_difference": 0.095, "mean_absolute_difference_as_percent_of_the_mean_size": 2.3, "mean_absolute_difference_in_changes_between_members_as_percent_of_their_mean_size": 6.2}}}, {"quantity": "the energy that passivation takes up, in eV, with atoms exchanged with their elements and the Fermi level at mid-gap in Si", "methods_and_checks": ["Plane-wave PAW DFT, with waves that fade out about a cutoff of 510 eV and end at 561, the one k-point (¼, ¼, ¼) and 0.01 eV of Gaussian smearing. The meta-GGA r²SCAN and the screened hybrid HSE06 each relaxed all the atoms, at a fixed lattice. The learned potential PET-MAD proposed the forms. Each defect is in its lowest held charge, and a group such as OH is whole unless a note says otherwise. A layer's band edges are calculated apart, in the same functional on a k-mesh, and lined up by the potential at its inner atoms. They are the bulk material's, and lack a thin layer's confinement, though a monolayer's are those of the lone sheet. A crystal's have r²SCAN's shift from spin–orbit coupling, which nothing else has, and a glass's lie in the tails of its bands. Against 10 measured activation energies of H₂'s reaction with dangling bonds and of the H's loss, with zero-point terms, HSE06 was 0.35 eV off on average (16% of their size). That missed our marks, but beat predicting no change between like cases. The others' mean misses were: HISS 0.36 eV (17%), r²SCAN 0.39 eV (18%). At the Si and Ge of a channel, its barriers counted from H₂ in the gas were on average 0.33 eV too low (21%), and its energies to free an H atom 0.48 eV too high (18%). Some of the measured barriers count from H₂ dissolved in the oxide, which could move that first error by 0.1 eV (6%) either way. Those are all in Si, SiGe, SiC or SiO₂, and no other material's, passivant's or step's energy was checked. r²SCAN's anharmonic X–H stretches were on average 2.6% from 12 measured ones, some of them on free surfaces. That failed our check, as it did no better between like cases than predicting no change. Against 10 measured levels of dangling bonds at Si and SiC under SiO₂, HSE06 was 0.58 eV off on average (28% of the gap). That failed our check, as it did no better between like cases than predicting no change. On Si its +1/0 levels were on average 0.31 eV too low (28%), and its 0/−1 levels 0.13 eV too high (12%). On SiC those of a C adatom over a second-layer C, which may not be the measured centre, were 2.01 eV too high (62%). Against 46 measured levels of main-group defects in bulk crystals, placed in the middle of such stacks' channels, HSE06 gave a value for 43, and was 0.13 eV off on average (7% of the gap). That missed our marks, but beat predicting no change between like cases. Against 24 measured levels of transition metals placed likewise, HSE06 was 0.18 eV off on average (13% of the gap). That passed our check. Against 9 measured levels in insulators, which are less surely assigned, HSE06 gave a value for 7, and was 0.54 eV off on average (8% of the insulator's calculated gap), mostly too low. That missed our marks, but beat predicting no change between like cases. Against 36 measured valence offsets at insulators, HSE06 was 0.73 eV off on average (36% of their size), mostly too low. That missed our marks, but beat predicting no change between like cases. HSE06's isotropic hyperfine couplings were a median of 22% from 9 measured ones. That missed our marks, but beat predicting no change between like cases."], "members": [{"member": "Cl", "note": "The stack was built round an H atom at this site, so a larger passivant may have less room than one that was there as the insulator grew.", "HSE06": -2.06, "HISS": -2.2, "r²SCAN": -2.22}, {"member": "F", "note": "The stack was built round an H atom at this site, so a larger passivant may have less room than one that was there as the insulator grew.", "HSE06": -4.69, "HISS": -4.94, "r²SCAN": -4.74}, {"member": "H", "HSE06": -1.15, "HISS": -1.22, "r²SCAN": -1.09}, {"member": "OH", "note": "The stack was built round an H atom at this site, so a larger passivant may have less room than one that was there as the insulator grew.", "HSE06": -4.1, "HISS": -4.35, "r²SCAN": -4.13}, {"member": "P in place of the Si", "HSE06": -1.45, "HISS": -1.46, "r²SCAN": -1.4}], "agreement": {"margin": 0.05, "all methods": {"on_each_member's_sign": {"agree": 5, "disagree": 0}, "on_each_pair's_order": {"agree": 10, "disagree": 0}}, "HISS against HSE06": {"on_each_member's_sign": {"agree": 5, "disagree": 0}, "on_each_pair's_order": {"agree": 10, "disagree": 0}, "mean_difference": -0.144, "mean_absolute_difference_as_percent_of_the_mean_size": 5.4, "mean_absolute_difference_in_changes_between_members_as_percent_of_their_mean_size": 6.8}, "r²SCAN against HSE06": {"on_each_member's_sign": {"agree": 5, "disagree": 0}, "on_each_pair's_order": {"agree": 10, "disagree": 0}, "mean_difference": -0.026, "mean_absolute_difference_as_percent_of_the_mean_size": 2.6, "mean_absolute_difference_in_changes_between_members_as_percent_of_their_mean_size": 5.5}}}]}